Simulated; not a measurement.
{"formula": "BaTiF6", "space_group": "R-3m", "property": "point defect", "of": {"defect": "Sm on Ba's site"}, "method": {"name": "r²SCAN supercell at one k-point, searched from several starting structures in PBEsol, corrected for its size, and set against HSE06's band edges, with the 4f electrons of Sm held in the core, as many as Sm³⁺ has", "program": "VASP 6.6.1, with our DFT code for the band edges and the permittivity, and pydefect 0.10.1 for the correction", "known_error": "This sort of defect wasn't checked systematically, but donors' levels deeper than 0.1 eV were 0.4 eV from measured ones on average, and anion vacancies' 0.6 eV; any level at which the 4f shell of Sm gains or loses an electron is missing, and so is any charge that needs one; formation energies were 0.5 eV off for Schottky and Frenkel pairs, nearly all in halides, and a like calculation of neutral oxygen vacancies was 0.8 eV off."}, "notes": ["Charges from +1 to −1 were calculated, in a supercell of 64 atoms whose images lie 9.8 Å apart. There, at one mean-value k-point, away from Γ, VASP relaxed twelve defect structures with PBEsol, and then, with r²SCAN, the best at each charge that the defect held. A relaxation stops, often at its first step in the second functional, once it is predicted to gain under 4 meV more in the first or 8 meV in the second, and that gain is counted. One that runs out of steps may have up to 50 meV left. The size correction (after Kumagai and Oba) uses a static permittivity of 9.7 to 12.2 by axis.", "Only the nearest neighbours are listed, so longer bonds may be left out.", "The remaining notes are on the crystal's structure and ground state.", "The gap of a halide in r²SCAN is typically 25 to 35% too narrow, by our tests."], "caution": "Some of these results are doubtful; see the notes after them.", "values": {"stable_charges": null, "transition_levels": null, "formation_energy_with_fermi_level_at_valence_band_top_eV": null, "formation_energy_with_fermi_level_in_mid_gap_eV": null}, "structure": {"cell": {"a": 7.408, "c": 7.224}, "sites": [["Ba", "3a", 0, 0, 0], ["Ti", "3b", 0, 0, 0.5], ["F", "18h", 0.1163, 0.8837, 0.6562]], "relaxed_in": "r²SCAN", "starting_structure": "a calculated one from the Materials Project"}, "ground_state": {"method": "r²SCAN", "program": "our DFT code", "energy_above_hull_meV_per_atom": 0, "magnetic_order": "none"}, "notes_on_the_results": {"notes": ["The band edges are HSE06's, by our DFT code, 6.7 eV apart. Aligned by the mean electrostatic potential, HSE06's valence-band top lies 1.05 eV below r²SCAN's, and its conduction-band bottom 0.65 eV above r²SCAN's, whose gap is 5.01 eV with the supercell's settings. Unless it is said below, a deep level stays put while those edges move, so its depth changes by that edge's shift.", "The defect's levels aren't settled, since at a charge of −1 a run didn't finish or didn't settle.", "The study goes on without counting those runs of the defect, so none of the numbers below is settled. As the Fermi level rises through the gap, the defect's charge goes from +1 to 0. (+1/0) lies 4.54 eV above the valence-band top and 2.17 eV below the conduction-band bottom: its electron traps itself on a single Ti (one with 6 F neighbours). That comes from the closed shell's own orbital, counted from the band edge, which avoids the self-interaction that spreads such a carrier. This level moves with that edge, so HSE06's shift is no part of its depth.", "At a charge of +1, it has 12 F at 2.42 to 2.79 Å, where Ba had 12 F at 2.79 to 2.90 Å. At a charge of 0 the defect has the trapped electron. 89% of its orbital is on one Ti. The Ti's 6 bonds to F, of 1.85 to 1.93 Å, lengthen by between 0.04 and 0.12 Å.", "Formation energy, not settled: −0.99 eV with the Fermi level in mid-gap (−4.34 eV at the valence-band top and 0.20 eV at the conduction-band bottom), under the conditions of growth that favour the defect most, with chemical potentials, counted from the elements at 0 K, of −4.91 eV for Sm and −4.13 eV for Ba, in equilibrium with solid SmF₃ from the Materials Project and solid TiF₃ from the Materials Project. Where the energy is below zero, the defect would form until it had moved the Fermi level. The competing phases have Sm only as trivalent, so a real phase with another valence could raise the defect's least cost.", "At a charge of 0 the defect can capture a hole from the valence-band top, which frees 4.54 eV. Its luminescence isn't settled, since its levels aren't, so these numbers are only for information. The atoms then move, by 3.9 amu^½ Å in mass-weighted distance, and give 1.44 eV to phonons, so the emission peaks at 3.11 eV. Of that relaxation, 0.46 eV is the correction for the cell's size, mostly for the ions' polarisation beyond it. The motion and its forces are only those within the cell. By the forces that set off that motion, the phonons' mean energy is 53 meV, and so the Huang–Rhys factor is 27. That makes the band 0.65 eV wide at half its height in the cold, and 0.74 eV at 300 K. The two states' parabolas cross 1.7 eV up, which is the classical barrier to capture without light. Any error in HSE06's gap passes into these energies.", "At a charge of −1 at least one starting structure didn't settle, or rearranged the whole cell, and is left out. The 4f electrons of Sm are held in the core, so any band edge, level or trapping that they would bring is left out. At a charge of −1 the extra electrons spread widely from each of the search's usual starting structures that settled in PBEsol, whose conduction band lies too low. So four distorted starting structures were relaxed again at a k-point where that band lies 0.07 eV higher. None gave a settled structure with those electrons localised in the gap. A DX centre isn't ruled out."]}, "run_times": {"this_property": ["Our DFT code, r²SCAN single point (8 atoms, 100 k-points): 6 s on 4 vCPUs (AMD EPYC).", "Our DFT code, HSE06 single point with band energies (8 atoms, 54 k-points, bands at 1 k-point): 15 s on 16 vCPUs (AMD EPYC).", "Our DFT code, r²SCAN single point with band energies (8 atoms, 160 k-points, bands at 4 k-points): 6 s on 4 vCPUs (AMD EPYC).", "Our DFT code, r²SCAN DFPT Γ-point phonons, permittivity and Born charges with their ground state (8 atoms, 100 k-points, further k-points of its own for the field's response): 16 s on 16 vCPUs (AMD EPYC).", "pydefect, finite-size charge corrections, 16 runs: 2 to 3 s each on 4 vCPUs, summing to 36 s.", "Its runs, timed or not, include those on the perfect crystal, and any on an element, but not those behind its hull of competing phases."]}}